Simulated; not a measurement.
{"formula": "Tl2Rh2SnS6", "space_group": "P-31m", "property": "Mössbauer parameters", "of": {"nucleus": "119Sn"}, "method": {"name": "r²SCAN", "program": "dft", "known_error": "In our tests its isomer shifts missed 27 measured ones by 0.12 mm/s on average, and its splittings were typically a quarter off, and too large for tin(II)."}, "notes": ["The parameters are for atoms at rest. Velocities are for the γ ray of 23.87 keV. The splitting has the sign of eQVzz, for the excited level's tabulated quadrupole moment Q of −132 mb (Stone, IAEA, INDC(NDS)-0833, 2021).", "The isomer shift is against CaSnO₃ or SnO₂, from the density at the nucleus by a straight line that is fitted to the measured shifts of 27 sites. How well it ranks similar crystals hasn't been tested.", "Spin–orbit coupling is left out, which can move the gradients at and beside Tl and Sn. In our tests it moved some heavy elements' by next to nothing, and Bi's in Bi₂Se₃ by over half."], "caution": "The crystal's structure or ground state is in some doubt; see the notes after the results.", "structure": {"cell": {"a": 6.298, "c": 7.497}, "sites": [["Tl", "2c", "1/3", "2/3", 0], ["Rh", "2d", "1/3", "2/3", 0.5], ["Sn", "1b", 0, 0, 0.5], ["S", "6k", 0.3536, 0, 0.3308]], "relaxed_in": "r²SCAN", "starting_structure": "a calculated one from the Open Quantum Materials Database"}, "values": {"sites": {"Sn": {"isomer_shift_mm_per_s": 1.56, "quadrupole_splitting_mm_per_s": -0.65, "Vzz_1e21_V_per_m2": 7.88, "asymmetry": 0, "Vzz_axis": "along c"}}}, "ground_state": {"method": "r²SCAN", "program": "dft", "energy_above_hull_meV_per_atom": 0, "magnetic_order": "none"}, "notes_on_the_results": {"notes": ["By Löwdin's projections, Sn's valence shell holds 1.26 s and 1.92 p electrons, of which the p orbital along the axis of Vzz holds 0.61 electrons, and the two across it 0.66 each on average. These counts move charge from anions to cations, so they compare only between sites with like neighbours, and to about 0.03 electron. In our tests an imbalance of under 0.2 electron followed the gradient poorly. In a few test crystals an s electron was worth about +3.6 mm/s of shift, and a p electron −0.4.", "The remaining notes are on the crystal's structure and ground state.", "Without spin–orbit coupling, a narrow gap in r²SCAN of a compound of Sb, Te, Hg or Tl can be too wide as well as too narrow."]}, "run_times": {"this_property": ["r²SCAN single point with electric field gradients (11 atoms, 180 k-points): 13 s on 4 vCPUs (Intel Xeon).", "r²SCAN single point (11 atoms, 180 k-points): 15 s on 4 vCPUs (Intel Xeon).", "Together these used 1.9 vCPU-minutes."]}}